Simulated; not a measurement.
{"film": "amorphous In–Ga–Zn oxide (In:Ga:Zn = 1:3:6)", "defect": "an oxygen vacancy", "method": "Plane-wave PAW DFT in VASP 6.6.1, with the potentials In_d, Ga_d_GW, Zn, O and H, at 450 eV, in a periodic amorphous cell of about 72 metal atoms, made self-consistent at the one k-point (¼, ¼, ¼). Each run begins with a rough one in PBEsol, which in a charged cell gives a BRMIX warning, as it starts from neutral atoms. Every run is a single point at a structure that r²SCAN relaxed in our DFT code, in a cell that a learned potential had quenched. A defect's structure is a minimum from a search about one site. It needn't be the lowest there, nor its charge the stable one. The cell has one defect for about 100 O, and a uniform background cancels any charge. Its O are matched to the perfect film's by the least movement, which also names any vacant site, and a distance from the defect is from the nearest of that site and its H. r²SCAN and LAK are meta-GGAs, and HSE06 is a screened hybrid. A shift is a core electron's binding energy, as XPS sees it, less its element's mean in the perfect cell. An initial-state shift has no hole, and is that of the depth of r²SCAN's 1s level, for the metals too. A shift with the hole comes from the cost in total energy of taking an electron from one atom's O 1s, In 3d, Ga 2p or Zn 2p shell and out of the cell, while the valence electrons relax, without spin, and the atoms and the other core electrons are held. That cost less the 1s level's depth is set against its mean over eight O, or two atoms of that metal, drawn at random from the perfect cell, and the difference is added to the initial-state shift. A defect's cell is aligned with the perfect one on the levels of the half of the atoms that lie furthest from the defect. The atoms described are any hydroxyl's O, the nearest metal to any H on metal and, where electrons are trapped, the nearby metal or pair of metals whose spheres gain most s electrons in r²SCAN. Beside an H, those must also match the metals that hold the electrons in our DFT code. If that leaves no O or no metal, the most changed one is added, which is that within 4 Å whose 1s level the defect moves most, up or down. In, Ga and Zn count as bonded to O within 2.65, 2.35 and 2.5 Å, and to H within 2.45, 2.2 and 2.25, and H to O within 1.3.", "film's_making": "The film is modelled by 8 cubic, periodic and stoichiometric cells of 154 atoms, with no surface and no hydrogen of their own. A learned potential cooled each from a melt, at 10 K/ps from 1,900 to 700 K, at no pressure. r²SCAN relaxed the cells to zero pressure, though a cube keeps a shear stress of about 1 GPa, and aged them: it put a vacancy (neutral, and +2) or a proton at each O, or a hydride beside each metal atom, relaxed, undid that and relaxed again, and kept any form that was over 0.04 eV lower with no O–O or metal–metal bond. A wider search can still find lower ones. A sputtered or ALD film isn't made so, and its structure may differ.", "known_errors": "An initial-state shift can have the wrong sign beside a defect: in our first 450 or so defects, r²SCAN's hole added 0.4 to 1.0 eV at a hydroxyl, and took 0.3 to 1.0 eV from a metal with trapped electrons, 0.2 ± 0.1 from a hydride's metal and 0.1 ± 0.2 from an O beside a vacancy. Beside a charged defect that was alone, with no free carriers, the shifts would be roughly 0.2 eV higher for each positive charge and lower for each negative one, which can be 100% of them, and that isn't added. The few drawn atoms leave the zero of the shifts with a hole unsure by about 0.04 eV, or 8% of a shift of 0.5 eV. In five defects' cells, a cutoff of 600 eV or four k-points moved r²SCAN's shifts by at most 0.01 eV, or 2% of their mean size. Between gases, such shifts were within about 5% of those of PySCF with all electrons, though each metal had only two or three gases. No larger cell was tried, and no second code has repeated a film.", "lab_check": "Against hydroxyls' measured O 1s shifts in eight crystalline hydroxides and oxyhydroxides, r²SCAN's were 14% (0.16 eV) off on average, mostly too small, which passes our bar of 25%. LAK's and HSE06's were 12% off. In amorphous InGaZnO₄, ZnGa₂O₄ and ZnAl₂O₄, seven separations of O 1s from a metal's line, less the same in that metal's own oxide, were 92% (0.23 eV) off in r²SCAN, which misses that bar, though the sources themselves scatter by 0.1 to 0.3 eV. The shifts of metal–metal bonds in GaSe and InSe had the right sign and were 33% too small, but are too few for a test. No shift at a vacancy or a hydride was checked.", "series": "XPS shifts: oxygen vacancies in amorphous In–Ga–Zn oxide (In:Ga:Zn = 1:3:6)", "cell": {"name": "cell 1, site 99", "atoms_with_no_defect": "In7 Ga21 Zn42 O84", "side_Å": 12.53, "film's_density_g/cm³": 5.44}, "charge": "+2", "metals_about_the_vacant_site_in_the_perfect_film": "Zn4", "atoms_within_4_Å_of_the_defect_or_described_below,_by_their_numbers_in_this_cell,_xyz_in_Å": "the vacant site: 0.00 0.00 0.00; Zn 43: 1.44 0.32 1.60; Zn 55: 0.01 1.36 -1.86; Zn 52: 1.33 -2.12 -0.43; O 96: 2.49 -0.55 0.05; Zn 40: -2.49 -0.74 0.22; Zn 65: -1.12 2.12 1.29; O 149: -0.25 0.97 2.65; O 116: -2.64 1.05 0.83; O 128: -1.45 2.32 -1.33; O 119: 1.88 1.23 -2.05; O 101: -2.05 -1.93 -1.22; O 80: -1.95 -1.55 1.90; O 112: 1.59 -1.42 2.43; O 130: 0.89 -2.15 -2.31; O 126: 0.03 -3.29 0.45; Zn 62: -1.05 -1.51 -2.81; O 70: -0.23 0.17 -3.42; In 0: -0.09 -2.70 2.45; O 77: 2.12 2.01 2.20; Zn 45: 3.53 0.80 -0.97; Zn 30: -3.29 1.80 -0.90; Zn 60: 1.66 -0.67 -3.42; O 91: -0.36 3.79 1.07; In 1: -1.84 -0.17 3.52", "atoms": [{"line": "O 1s of atom 96", "is": "the most changed O within 4 Å", "neighbours_(and_how_many_O_each_metal_has)": "Ga at 1.92 Å (4 O), Zn at 1.99 Å (4 O), Zn at 2.01 Å (4 O), Zn at 2.07 Å (4 O)", "from_the_defect_Å": 2.55, "in_the_perfect_film": "Ga at 1.84 Å (4 O), Zn at 1.93 Å (4 O), Zn at 1.97 Å (4 O), Zn at 2.39 Å (5 O)", "moved_from_there_Å": 0.3, "initial-state_shift_in_r²SCAN_eV": 0.72, "of_which_the_change_from_the_perfect_film_eV": 0.93, "shift_with_the_hole_eV": {"r²SCAN": 0.62, "LAK": 0.63, "HSE06": 0.66}}, {"line": "Zn 2p of atom 55", "is": "the most changed metal within 4 Å", "neighbours": "O at 1.82, 1.89 and 1.97 Å; nearest metal Ga at 2.81 Å", "from_the_defect_Å": 2.3, "in_the_perfect_film": "O at 1.90, 1.95, 1.98 and 2.04 Å; nearest metal Ga at 2.99 Å", "moved_from_there_Å": 0.36, "initial-state_shift_in_r²SCAN_eV": 1.43, "of_which_the_change_from_the_perfect_film_eV": 1.45, "shift_with_the_hole_eV": {"r²SCAN": 1.15, "LAK": 1.11, "HSE06": 1.23}}], "other_atoms_within_4_Å": {"columns": "the atom (and its neighbours), its distance from the defect in Å, its initial-state shift in r²SCAN, and the change in that from the perfect film, in eV", "rows": ["Zn 43 (4 O, was 5 O) 2.18 0.73 0.80", "Zn 52 (4 O) 2.54 0.69 0.66", "Zn 40 (4 O) 2.61 0.64 0.83", "Zn 65 (3 O) 2.72 0.79 0.31", "O 149 (In2Zn2) 2.83 0.19 0.43", "O 116 (Zn4) 2.96 0.19 0.37", "O 128 (Zn3) 3.05 0.34 0.63", "O 119 (GaZn3) 3.05 0.53 0.44", "O 101 (GaZn3) 3.07 0.39 0.19", "O 80 (In2Zn2) 3.13 0.08 0.09", "O 112 (InGaZn) 3.23 -0.10 0.15", "O 130 (GaZn3) 3.27 0.55 0.31", "O 126 (InZn3) 3.32 0.23 0.10", "Zn 62 (4 O) 3.36 0.41 0.16", "O 70 (InZn3) 3.43 0.57 0.33", "In 0 (6 O) 3.64 -0.30 0.05", "O 77 (InGaZn2) 3.66 0.09 0.15", "Zn 45 (4 O) 3.75 0.38 0.37", "Zn 30 (4 O) 3.86 -0.01 0.26", "Zn 60 (5 O) 3.86 0.17 0.18", "O 91 (GaZn2) 3.95 -0.03 0.09", "In 1 (5 O) 3.98 0.19 0.13"]}, "initial-state_shifts_in_r²SCAN_of_the_cell's_83_O": {"mean_change_from_the_perfect_film_of_the_13_within_4_Å_eV": 0.32, "greatest_eV": {"here": 1.01, "at_the_same_sites_in_the_perfect_film": 0.93}, "number_over_+0.8_eV": {"here": 3, "at_the_same_sites_in_the_perfect_film": 2}}, "rough_addition_to_the_shifts_beside_the_defect_if_it_were_alone,_with_no_background_or_free_carriers,_as_a_point_charge_in_the_film's_calculated_static_permittivity_eV": 0.46, "mean_seconds_for_one_hole_on_16_vCPUs,_with_the_last_two_starting_from_r²SCAN's_orbitals": {"the start in PBEsol": 248, "r²SCAN": 386, "LAK": 494, "HSE06": 2854}, "run_times": ["r²SCAN ground state, with core levels and field gradients, in VASP, 2 runs (153 to 154 atoms): 414 to 485 s each on 16 vCPUs (AMD EPYC, Intel Xeon).", "single points with a core hole in r²SCAN, then LAK, then HSE06, in VASP, 2 runs (153 atoms): 3,858 to 4,110 s each on 16 vCPUs (AMD EPYC, Intel Xeon).", "LAK ground state, with core levels and field gradients, in VASP (153 atoms): 741 s on 16 vCPUs (AMD EPYC).", "HSE06 ground state, with core levels and field gradients, in VASP (153 atoms): 1,524 s on 16 vCPUs (Intel Xeon)."]}